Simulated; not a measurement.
{"formula": "CsPb2GaF8", "space_group": "P-1", "property": "refractive index and optical absorption", "method": {"name": "r²SCAN with spin–orbit coupling, by independent particles, with the shift that would give HSE06's gap without the coupling, and without excitons, local fields or phonons", "program": "dft", "known_error": "In our tests it missed 15 measured gaps of compounds of Tl, Pb or Bi by 0.4 eV on average, mostly too low, and eight refractive indices were 4% too high."}, "notes": ["Each transition is smeared by 0.1 eV, which limits how well an onset is placed.", "In our tests on five halides of Tl or Pb, HSE06's gap with the coupling was 0.4 to 1.0 eV narrower than the measured one.", "The remaining notes are on the crystal's structure and ground state.", "Without spin–orbit coupling, the gap in r²SCAN of a halide of Tl or Pb is typically about 10% too narrow.", "With spin–orbit coupling a gap in r²SCAN is usually too narrow, so it needn't be nearer the real one than the gap without."], "structure": {"cell": {"a": 5.268, "b": 5.542, "c": 7.574, "alpha": 84.32, "beta": 67.7, "gamma": 84.28}, "sites": [["Cs", "1a", 0, 0, 0], ["Pb", "2i", 0.402, 0.4793, 0.2761], ["Ga", "1b", 0, 0, 0.5], ["F", "2i", 0.0676, 0.2715, 0.6055], ["F", "2i", 0.2187, 0.7878, 0.6018], ["F", "2i", 0.2415, 0.4925, 0.0352], ["F", "2i", 0.3198, 0.0612, 0.2709]], "relaxed_in": "r²SCAN", "starting_structure": "a calculated one from the Alexandria database"}, "values": {"refractive_index_at_long_wavelengths": 1.67, "electronic_permittivity": 2.8, "refractive_index_at_589_nm": 1.7, "refractive_index_at_589_nm_by_polarisation": {"at 21° from a": 1.68, "at 26° from b": 1.7, "nearly perpendicular to the ab plane": 1.72}, "birefringence_at_long_wavelengths": 0.038, "birefringence_at_589_nm": 0.041, "abbe_number": 39, "onset_of_direct_absorption_at_1_per_μm_eV": 5.56, "onset_above_band_gap_eV": 0.17, "onset_of_direct_absorption_at_10_per_μm_eV": 5.84, "direct_absorption_at_589_nm_per_μm": 0, "efficiency_of_an_ideal_solar_cell_0.5_μm_thick_by_direct_absorption_percent": 0.0}, "ground_state": {"method": "r²SCAN", "program": "dft", "energy_above_hull_meV_per_atom": 41, "magnetic_order": "none"}, "notes_on_the_results": {"notes": ["Every transition is moved up by 0.81 eV, which without the coupling would make the least direct gap 5.72 eV, as in HSE06. The coupling narrows r²SCAN's least direct gap by 0.33 eV, to 4.58 eV, which the shift makes 5.39 eV. It narrows r²SCAN's band gap by 0.33 eV, and the same change turns the 5.72 eV in HSE06 into 5.39 eV.", "Some polarisation reaches 1 per μm at 5.48 eV, and at 5.72 eV all of them do, a spread of 0.23 eV. The first polarisation lies nearly perpendicular to the ac plane and the last at 11° from a, 88° apart.", "Up to 12 eV, the mean ε₂, smoothed by 0.1 eV, has peaks of 3.0 at 6.4 eV and 3.8 at 7.9 eV.", "Without the coupling, by the same functional and shift, absorption would reach 1 per μm at 5.96 eV, which is 0.24 eV above its band gap of 5.72 eV; the spread between polarisations would be 0.72 eV; the index at 589 nm would be 1.68; the Abbe number would be 44.5; a film's efficiency would be 0.0%."]}, "run_times": {"this_property": ["r²SCAN single point (12 atoms, 48 k-points): 17 s on 4 vCPUs (Intel Xeon).", "HSE06 single point with band energies (12 atoms, 32 k-points, bands at 5 k-points): 13 s on 16 vCPUs (Intel Xeon).", "r²SCAN+SOC single point with band energies (12 atoms, 48 k-points, with a search for the band edges over many further k-points): 13 s on 16 vCPUs (Intel Xeon).", "r²SCAN+SOC single point with independent-particle optics (12 atoms, 144 k-points, 1,152-point k-mesh for the optics, 190 bands): 16 min on 16 vCPUs (Intel Xeon).", "r²SCAN single point with independent-particle optics (12 atoms, 144 k-points, 1,152-point k-mesh for the optics, 95 bands): 76 s on 16 vCPUs (Intel Xeon).", "r²SCAN single point with independent-particle optics (12 atoms, 90 k-points, 45-point k-mesh for the optics, 95 bands, k·p interpolation between the k-points): 36 s on 4 vCPUs (AMD EPYC).", "Together these used 4.7 vCPU-hours."]}}